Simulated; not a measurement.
{"material": "amorphous In₀.₇Hf₀.₃O₁.₆₅ on 4H-SiC", "family": "amorphous insulators on GaN and silicon carbide", "design": {"channel": "4H-SiC", "host": "In", "guest": "Hf", "share": 0.3, "nitrogen": 0}, "what": "one periodic stack of amorphous In₀.₇Hf₀.₃O₁.₆₅ and 4H-SiC(0001), with two interfaces", "formula": "Hf12In28C120H24O78Si120", "method": "Quenched from the melt with the learned potential PET-MAD, and partly relaxed in r²SCAN with the channel's inner planes held. The barriers use this stack's line-up, HSE06 edges for the channel, and dielectric-dependent PBE0 edges for the vibrating glass. The channel is two mirrored halves, whose backs are capped with hydrogen and face each other across a gap.", "check_against_measurements": {"summary": "Barriers for holes were compared with 18 photoemission values from three groups, mostly of simple oxides on GaN. A change of insulator within one group's values was 0.63 eV off, against 1.03 eV for predicting no change, but among the metal oxides alone it was hardly better than predicting no change. Barriers for electrons failed the same check (1.6 eV off, no better than no change), and oxynitrides, the interface's own dipole and the other properties are unchecked.", "properties": {"barrier for holes": {"bar": "missed, with an error in a change of 0.63 eV, where 0.5 was allowed and predicting no change gives 1.03", "least_change_taken_as_resolved": "0.65 eV"}}, "failed": {"barrier for electrons": "an error in a change of 1.63 eV, against a bar of 0.50 and 1.60 for predicting no change"}}, "known_limit": "Against 12 measured cases on GaN and SiC, ten of this method's conduction edges were within about 0.8 eV, as often high as low. MgO's was about 3 eV too low, and that of an oxide of Al and Ti 1.5 eV too high. So a change in the barrier for electrons between insulators was no better than predicting none.", "caveats": ["By our own rule, a cell is partly crystallised if its cations' strongest Bragg peak is over half a perfect crystal's. Glassy ones have 0.15 to 0.4 of it, and some lie between.", "The hybrid's gaps of these glasses can miss those of real films by about 2 eV either way. Silica's is 9.9 eV against a measured 8.9 (Afanas'ev and Stesmans, 2000), and MgO's barriers on GaN are 2.3 eV for holes and 0.1 for electrons, against a measured 1.2 and 2.8 (Supardan and colleagues, 2019)."], "quench_ps": 13.8, "partly_crystallised": false, "strongest_bragg_peak_of_the_cations": 0.27, "barriers_ev": {"electrons": -1.393, "holes": 1.861}, "r2scan_gap_at_one_k_point_ev": 1.687, "largest_force_left_ev_angstrom": 0.116, "structure_from_learned_potential": {"lattice_angstrom": [[9.228, 5.328, 0.0], [-9.228, 5.328, 0.0], [0.0, 0.0, 44.932]], "sites_fractional": [["Si", 0.0001, 0.501, 0.6093], ["Si", 0.1683, 0.8357, 0.6109], ["Si", 0.9998, 0.0023, 0.6092], ["Si", 0.1672, 0.3361, 0.6103], ["Si", 0.3322, 0.6687, 0.6105], ["Si", 0.3335, 0.1686, 0.6085], ["Si", 0.5003, 0.5039, 0.6087], ["Si", 0.6642, 0.8336, 0.61], ["Si", 0.5018, 0.004, 0.6119], ["Si", 0.6652, 0.335, 0.6102], ["Si", 0.8333, 0.6691, 0.6095], ["Si", 0.8361, 0.1691, 0.6111], ["C", 0.1667, 0.6688, 0.5965], ["C", 0.3345, 0.0011, 0.5963], ["C", 0.1665, 0.1691, 0.5956], ["C", 0.3331, 0.5029, 0.5959], ["C", 0.4989, 0.8355, 0.5966], ["C", 0.5004, 0.3362, 0.5956], ["C", 0.6671, 0.6694, 0.5954], ["C", 0.8317, 0.0006, 0.5964], ["C", 0.6684, 0.1692, 0.597], ["C", 0.8327, 0.5009, 0.5959], ["C", 0.0017, 0.8354, 0.5961], ["C", 0.0002, 0.3345, 0.5958], ["Si", 0.1668, 0.6673, 0.5541], ["Si", 0.3335, 0.9997, 0.5542], ["Si", 0.1665, 0.1671, 0.5538], ["Si", 0.333, 0.5006, 0.5539], ["Si", 0.4996, 0.8338, 0.5544], ["Si", 0.5002, 0.3338, 0.5537], ["Si", 0.6668, 0.6673, 0.5537], ["Si", 0.8327, 0.0001, 0.5541], ["Si", 0.667, 0.167, 0.5545], ["Si", 0.8331, 0.4998, 0.5539], ["Si", 0.0006, 0.8337, 0.5541], ["Si", 0.9997, 0.3332, 0.554], ["C", 0.1667, 0.5, 0.54], ["C", 0.3333, 0.8333, 0.54], ["C", 0.1667, 1.0, 0.54], ["C", 0.3333, 0.3333, 0.54], ["C", 0.5, 0.6667, 0.54], ["C", 0.5, 0.1667, 0.54], ["C", 0.6667, 0.5, 0.54], ["C", 0.8333, 0.8333, 0.54], ["C", 0.6667, 1.0, 0.54], ["C", 0.8333, 0.3333, 0.54], ["C", 0.0, 0.6667, 0.54], ["C", 0.0, 0.1667, 0.54], ["Si", 0.1667, 0.5, 0.4978], ["Si", 0.3333, 0.8333, 0.4978], ["Si", 0.1667, 1.0, 0.4978], ["Si", 0.3333, 0.3333, 0.4978], ["Si", 0.5, 0.6667, 0.4978], ["Si", 0.5, 0.1667, 0.4978], ["Si", 0.6667, 0.5, 0.4978], ["Si", 0.8333, 0.8333, 0.4978], ["Si", 0.6667, 1.0, 0.4978], ["Si", 0.8333, 0.3333, 0.4978], ["Si", 0.0, 0.6667, 0.4978], ["Si", 0.0, 0.1667, 0.4978], ["C", 0.1667, 0.6667, 0.4838], ["C", 0.3333, 0.0, 0.4838], ["C", 0.1667, 0.1667, 0.4838], ["C", 0.3333, 0.5, 0.4838], ["C", 0.5, 0.8333, 0.4838], ["C", 0.5, 0.3333, 0.4838], ["C", 0.6667, 0.6667, 0.4838], ["C", 0.8333, 0.0, 0.4838], ["C", 0.6667, 0.1667, 0.4838], ["C", 0.8333, 0.5, 0.4838], ["C", 0.0, 0.8333, 0.4838], ["C", 0.0, 0.3333, 0.4838], ["Si", 0.1667, 0.6667, 0.4418], ["Si", 0.3333, 0.0, 0.4418], ["Si", 0.1667, 0.1667, 0.4418], ["Si", 0.3333, 0.5, 0.4418], ["Si", 0.5, 0.8333, 0.4418], ["Si", 0.5, 0.3333, 0.4418], ["Si", 0.6667, 0.6667, 0.4418], ["Si", 0.8333, 0.0, 0.4418], ["Si", 0.6667, 0.1667, 0.4418], ["Si", 0.8333, 0.5, 0.4418], ["Si", 0.0, 0.8333, 0.4418], ["Si", 0.0, 0.3333, 0.4418], ["C", 1.0, 0.5, 0.4279], ["C", 0.1667, 0.8333, 0.4279], ["C", 0.0, 0.0, 0.4279], ["C", 0.1667, 0.3333, 0.4279], ["C", 0.3333, 0.6667, 0.4279], ["C", 0.3333, 0.1667, 0.4279], ["C", 0.5, 0.5, 0.4279], ["C", 0.6667, 0.8333, 0.4279], ["C", 0.5, 1.0, 0.4279], ["C", 0.6667, 0.3333, 0.4279], ["C", 0.8333, 0.6667, 0.4279], ["C", 0.8333, 0.1667, 0.4279], ["Si", 1.0, 0.5, 0.3858], ["Si", 0.1667, 0.8333, 0.3858], ["Si", 0.0, 0.0, 0.3858], ["Si", 0.1667, 0.3333, 0.3858], ["Si", 0.3333, 0.6667, 0.3858], ["Si", 0.3333, 0.1667, 0.3858], ["Si", 0.5, 0.5, 0.3858], ["Si", 0.6667, 0.8333, 0.3858], ["Si", 0.5, 1.0, 0.3858], ["Si", 0.6667, 0.3333, 0.3858], ["Si", 0.8333, 0.6667, 0.3858], ["Si", 0.8333, 0.1667, 0.3858], ["C", 0.1667, 0.6667, 0.3717], ["C", 0.3333, 0.0, 0.3717], ["C", 0.1667, 0.1667, 0.3717], ["C", 0.3333, 0.5, 0.3717], ["C", 0.5, 0.8333, 0.3717], ["C", 0.5, 0.3333, 0.3717], ["C", 0.6667, 0.6667, 0.3717], ["C", 0.8333, 0.0, 0.3717], ["C", 0.6667, 0.1667, 0.3717], ["C", 0.8333, 0.5, 0.3717], ["C", 0.0, 0.8333, 0.3717], ["C", 0.0, 0.3333, 0.3717], ["H", 0.1667, 0.6667, 0.3479], ["H", 0.3333, 0.0, 0.3479], ["H", 0.1667, 0.1667, 0.3479], ["H", 0.3333, 0.5, 0.3479], ["H", 0.5, 0.8333, 0.3479], ["H", 0.5, 0.3333, 0.3479], ["H", 0.6667, 0.6667, 0.3479], ["H", 0.8333, 0.0, 0.3479], ["H", 0.6667, 0.1667, 0.3479], ["H", 0.8333, 0.5, 0.3479], ["H", 0.0, 0.8333, 0.3479], ["H", 0.0, 0.3333, 0.3479], ["Si", 0.9991, 0.4979, 0.0012], ["Si", 0.166, 0.8289, 0.0004], ["Si", 0.0025, 0.9953, 0.998], ["Si", 0.1695, 0.337, 0.0009], ["Si", 0.3335, 0.6666, 0.0011], ["Si", 0.3363, 0.1685, 0.0001], ["Si", 0.4991, 0.4989, 0.0003], ["Si", 0.6651, 0.8292, 1.0], ["Si", 0.5067, 0.0003, 0.0], ["Si", 0.6667, 0.3347, 0.9977], ["Si", 0.8313, 0.6656, 0.9991], ["Si", 0.8397, 0.1686, 0.9998], ["C", 0.1667, 0.6648, 0.0148], ["C", 0.3357, 0.9994, 0.013], ["C", 0.1668, 0.165, 0.0131], ["C", 0.3358, 0.5018, 0.0149], ["C", 0.5012, 0.833, 0.0145], ["C", 0.5016, 0.3336, 0.0137], ["C", 0.6655, 0.6647, 0.0142], ["C", 0.8351, 0.9974, 0.0127], ["C", 0.6707, 0.1695, 0.013], ["C", 0.8315, 0.4988, 0.0134], ["C", 0.0003, 0.8312, 0.0135], ["C", 0.0015, 0.3333, 0.015], ["Si", 0.1666, 0.6663, 0.0564], ["Si", 0.3338, 1.0, 0.0556], ["Si", 0.1662, 0.1659, 0.0556], ["Si", 0.3339, 0.5005, 0.0564], ["Si", 0.5003, 0.8334, 0.0562], ["Si", 0.5007, 0.3335, 0.0558], ["Si", 0.6664, 0.6663, 0.0559], ["Si", 0.8339, 0.9994, 0.0554], ["Si", 0.6676, 0.1677, 0.0555], ["Si", 0.8324, 0.4995, 0.0556], ["Si", 0.9998, 0.8331, 0.0557], ["Si", 0.9999, 0.3331, 0.0563], ["C", 0.1667, 0.5, 0.0699], ["C", 0.3333, 0.8333, 0.0699], ["C", 0.1667, 1.0, 0.0699], ["C", 0.3333, 0.3333, 0.0699], ["C", 0.5, 0.6667, 0.0699], ["C", 0.5, 0.1667, 0.0699], ["C", 0.6667, 0.5, 0.0699], ["C", 0.8333, 0.8333, 0.0699], ["C", 0.6667, 1.0, 0.0699], ["C", 0.8333, 0.3333, 0.0699], ["C", 0.0, 0.6667, 0.0699], ["C", 0.0, 0.1667, 0.0699], ["Si", 0.1667, 0.5, 0.1121], ["Si", 0.3333, 0.8333, 0.1121], ["Si", 0.1667, 1.0, 0.1121], ["Si", 0.3333, 0.3333, 0.1121], ["Si", 0.5, 0.6667, 0.1121], ["Si", 0.5, 0.1667, 0.1121], ["Si", 0.6667, 0.5, 0.1121], ["Si", 0.8333, 0.8333, 0.1121], ["Si", 0.6667, 1.0, 0.1121], ["Si", 0.8333, 0.3333, 0.1121], ["Si", 0.0, 0.6667, 0.1121], ["Si", 0.0, 0.1667, 0.1121], ["C", 0.1667, 0.6667, 0.1261], ["C", 0.3333, 0.0, 0.1261], ["C", 0.1667, 0.1667, 0.1261], ["C", 0.3333, 0.5, 0.1261], ["C", 0.5, 0.8333, 0.1261], ["C", 0.5, 0.3333, 0.1261], ["C", 0.6667, 0.6667, 0.1261], ["C", 0.8333, 0.0, 0.1261], ["C", 0.6667, 0.1667, 0.1261], ["C", 0.8333, 0.5, 0.1261], ["C", 0.0, 0.8333, 0.1261], ["C", 0.0, 0.3333, 0.1261], ["Si", 0.1667, 0.6667, 0.1681], ["Si", 0.3333, 0.0, 0.1681], ["Si", 0.1667, 0.1667, 0.1681], ["Si", 0.3333, 0.5, 0.1681], ["Si", 0.5, 0.8333, 0.1681], ["Si", 0.5, 0.3333, 0.1681], ["Si", 0.6667, 0.6667, 0.1681], ["Si", 0.8333, 0.0, 0.1681], ["Si", 0.6667, 0.1667, 0.1681], ["Si", 0.8333, 0.5, 0.1681], ["Si", 0.0, 0.8333, 0.1681], ["Si", 0.0, 0.3333, 0.1681], ["C", 1.0, 0.5, 0.182], ["C", 0.1667, 0.8333, 0.182], ["C", 0.0, 0.0, 0.182], ["C", 0.1667, 0.3333, 0.182], ["C", 0.3333, 0.6667, 0.182], ["C", 0.3333, 0.1667, 0.182], ["C", 0.5, 0.5, 0.182], ["C", 0.6667, 0.8333, 0.182], ["C", 0.5, 1.0, 0.182], ["C", 0.6667, 0.3333, 0.182], ["C", 0.8333, 0.6667, 0.182], ["C", 0.8333, 0.1667, 0.182], ["Si", 1.0, 0.5, 0.2241], ["Si", 0.1667, 0.8333, 0.2241], ["Si", 0.0, 0.0, 0.2241], ["Si", 0.1667, 0.3333, 0.2241], ["Si", 0.3333, 0.6667, 0.2241], ["Si", 0.3333, 0.1667, 0.2241], ["Si", 0.5, 0.5, 0.2241], ["Si", 0.6667, 0.8333, 0.2241], ["Si", 0.5, 1.0, 0.2241], ["Si", 0.6667, 0.3333, 0.2241], ["Si", 0.8333, 0.6667, 0.2241], ["Si", 0.8333, 0.1667, 0.2241], ["C", 0.1667, 0.6667, 0.2382], ["C", 0.3333, 0.0, 0.2382], ["C", 0.1667, 0.1667, 0.2382], ["C", 0.3333, 0.5, 0.2382], ["C", 0.5, 0.8333, 0.2382], ["C", 0.5, 0.3333, 0.2382], ["C", 0.6667, 0.6667, 0.2382], ["C", 0.8333, 0.0, 0.2382], ["C", 0.6667, 0.1667, 0.2382], ["C", 0.8333, 0.5, 0.2382], ["C", 0.0, 0.8333, 0.2382], ["C", 0.0, 0.3333, 0.2382], ["H", 0.1667, 0.6667, 0.262], ["H", 0.3333, 0.0, 0.262], ["H", 0.1667, 0.1667, 0.262], ["H", 0.3333, 0.5, 0.262], ["H", 0.5, 0.8333, 0.262], ["H", 0.5, 0.3333, 0.262], ["H", 0.6667, 0.6667, 0.262], ["H", 0.8333, 0.0, 0.262], ["H", 0.6667, 0.1667, 0.262], ["H", 0.8333, 0.5, 0.262], ["H", 0.0, 0.8333, 0.262], ["H", 0.0, 0.3333, 0.262], ["O", 0.1632, 0.3436, 0.6463], ["O", 0.6591, 0.3406, 0.6471], ["O", 0.1036, 0.8014, 0.7711], ["In", 0.0796, 0.1958, 0.9362], ["O", 0.3059, 0.667, 0.7743], ["In", 0.2657, 0.2107, 0.8689], ["O", 0.3126, 0.1908, 0.7006], ["O", 0.0309, 0.4095, 0.9106], ["Hf", 0.1553, 0.6296, 0.9334], ["O", 0.8982, 0.3652, 0.7492], ["O", 0.1338, 0.3391, 0.7635], ["O", 0.8147, 0.7467, 0.8873], ["Hf", 0.1689, 0.9916, 0.794], ["O", 0.8558, 0.1749, 0.9635], ["Hf", 0.0344, 0.3558, 0.6776], ["O", 0.0013, 0.4999, 0.9651], ["Hf", 0.6045, 0.2083, 0.8722], ["O", 0.4725, 0.3337, 0.747], ["In", 0.5687, 0.8347, 0.8638], ["O", 0.7503, 0.0344, 0.706], ["In", 0.1704, 0.0117, 0.6733], ["O", 0.4322, 0.149, 0.9053], ["O", 0.98, 0.6332, 0.9168], ["O", 0.3332, 0.67, 0.6474], ["O", 0.1744, 0.8404, 0.6478], ["O", 0.3312, 0.6665, 0.9644], ["O", 0.7185, 0.1754, 0.9079], ["In", 0.8302, 0.933, 0.6779], ["O", 0.1789, 0.6899, 0.8597], ["O", 0.499, 0.5117, 0.6454], ["O", 0.5884, 0.8301, 0.9088], ["O", 0.0029, 0.659, 0.6988], ["O", 0.8179, 0.6652, 0.9635], ["O", 0.1728, 0.0875, 0.7541], ["In", 0.4968, 0.29, 0.8031], ["Hf", 0.4479, 0.6234, 0.8028], ["In", 0.7082, 0.0112, 0.9357], ["O", 0.6672, 0.4008, 0.9002], ["O", 0.492, 0.495, 0.9635], ["O", 0.7799, 0.5559, 0.8353], ["Hf", 0.8462, 0.5236, 0.6732], ["O", 0.8414, 0.3403, 0.6906], ["In", 0.9302, 0.7938, 0.9287], ["O", 0.6705, 0.4625, 0.7006], ["O", 0.2714, 0.8286, 0.9129], ["O", 0.01, 0.5546, 0.7972], ["In", 0.1775, 0.5016, 0.8721], ["In", 0.9058, 0.1763, 0.745], ["O", 0.3506, 0.1761, 0.9633], ["Hf", 0.2687, 0.8953, 0.8711], ["In", 0.015, 0.8072, 0.7308], ["In", 0.6006, 0.5639, 0.7345], ["O", 0.0481, 0.2285, 0.708], ["O", 0.4126, 0.484, 0.7028], ["Hf", 0.3701, 0.1006, 0.7361], ["Hf", 0.4862, 0.3441, 0.9295], ["O", 0.5195, 0.0003, 0.9633], ["O", 0.2472, 0.9123, 0.8262], ["In", 0.2286, 0.7397, 0.6845], ["In", 0.216, 0.7142, 0.8113], ["O", 0.5097, 0.8343, 0.8186], ["In", 0.6953, 0.04, 0.8101], ["In", 0.9298, 0.9067, 0.8556], ["O", 0.5654, 0.1547, 0.7182], ["In", 0.8375, 0.37, 0.8157], ["In", 0.8988, 0.1956, 0.8787], ["In", 0.144, 0.3086, 0.8103], ["O", 0.7036, 0.4048, 0.7843], ["O", 0.6196, 0.1825, 0.8248], ["O", 0.0007, 0.0048, 0.6455], ["O", 0.169, 0.8202, 0.9638], ["O", 0.1585, 0.5283, 0.7043], ["O", 0.8159, 0.6443, 0.7495], ["O", 0.3353, 0.1725, 0.6448], ["O", 0.5288, 0.5308, 0.9074], ["O", 0.6551, 0.8227, 0.6469], ["Hf", 0.4853, 0.6615, 0.6759], ["O", 0.9114, 0.0555, 0.9097], ["O", 0.1814, 0.3547, 0.9655], ["O", 0.0125, 0.9902, 0.9608], ["O", 0.5567, 0.6412, 0.846], ["O", 0.1314, 0.9803, 0.8783], ["O", 0.5059, 0.0098, 0.648], ["O", 0.2788, 0.278, 0.913], ["O", 0.9932, 0.938, 0.7019], ["O", 0.248, 0.9178, 0.7107], ["O", 0.3899, 0.0871, 0.7804], ["O", 0.7191, 0.0166, 0.7654], ["In", 0.6645, 0.1348, 0.678], ["O", 0.4862, 0.9842, 0.8688], ["In", 0.4772, 0.3444, 0.6738], ["In", 0.2529, 0.3038, 0.7313], ["O", 0.658, 0.3404, 0.9606], ["O", 0.9541, 0.8662, 0.8118], ["O", 0.3998, 0.4187, 0.8005], ["O", 0.9989, 0.5009, 0.646], ["O", 0.2478, 0.5295, 0.8264], ["In", 0.3495, 0.0003, 0.9412], ["Hf", 0.481, 0.6519, 0.9341], ["Hf", 0.6588, 0.5514, 0.8686], ["O", 0.1958, 0.15, 0.8232], ["O", 0.6642, 0.7445, 0.7033], ["O", 0.5674, 0.6914, 0.7649], ["O", 0.9132, 0.2225, 0.8055], ["O", 0.8301, 0.3296, 0.8613], ["O", 0.3065, 0.599, 0.9092], ["In", 0.1127, 0.5267, 0.7526], ["O", 0.4903, 0.3147, 0.8538], ["O", 0.8308, 0.6636, 0.6455], ["In", 0.8732, 0.6523, 0.7939], ["O", 0.7869, 0.9953, 0.8511], ["In", 0.593, 0.8602, 0.7349], ["In", 0.8355, 0.4003, 0.9277], ["In", 0.7099, 0.3587, 0.7386], ["O", 0.1127, 0.2861, 0.8608], ["O", 0.4349, 0.7864, 0.7017], ["O", 0.6488, 0.8184, 0.9634], ["O", 0.8468, 0.1708, 0.6477]]}, "structure_after_r2scan": {"lattice_angstrom": [[9.228, 5.328, 0.0], [-9.228, 5.328, 0.0], [0.0, 0.0, 44.932]], "sites_fractional": [["Si", 0.9999, 0.5004, 0.6091], ["Si", 0.1678, 0.8348, 0.6107], ["Si", 0.9993, 0.0012, 0.6091], ["Si", 0.1669, 0.3351, 0.6098], ["Si", 0.3318, 0.6678, 0.6102], ["Si", 0.3327, 0.1674, 0.6084], ["Si", 0.4996, 0.5027, 0.6085], ["Si", 0.6635, 0.8322, 0.6097], ["Si", 0.5009, 0.0027, 0.6117], ["Si", 0.6645, 0.3339, 0.6099], ["Si", 0.8328, 0.6682, 0.6094], ["Si", 0.8357, 0.1681, 0.6107], ["C", 0.1663, 0.668, 0.5964], ["C", 0.3338, 0.0003, 0.5962], ["C", 0.1659, 0.168, 0.5956], ["C", 0.3329, 0.502, 0.5958], ["C", 0.4984, 0.8346, 0.5966], ["C", 0.4997, 0.3352, 0.5957], ["C", 0.6667, 0.6682, 0.5955], ["C", 0.8312, 0.9996, 0.5964], ["C", 0.6679, 0.1683, 0.5969], ["C", 0.8325, 0.5002, 0.596], ["C", 0.001, 0.8344, 0.5962], ["C", 0.0, 0.334, 0.5957], ["Si", 0.1668, 0.6671, 0.5541], ["Si", 0.3334, 0.9995, 0.5542], ["Si", 0.1664, 0.1669, 0.5538], ["Si", 0.333, 0.5004, 0.5538], ["Si", 0.4996, 0.8336, 0.5543], ["Si", 0.5001, 0.3337, 0.5537], ["Si", 0.6667, 0.6671, 0.5537], ["Si", 0.8326, 0.9998, 0.5541], ["Si", 0.6669, 0.1668, 0.5544], ["Si", 0.833, 0.4996, 0.5539], ["Si", 0.0005, 0.8335, 0.554], ["Si", 0.9997, 0.3331, 0.5539], ["C", 0.1667, 0.5, 0.54], ["C", 0.3333, 0.8333, 0.54], ["C", 0.1667, 1.0, 0.54], ["C", 0.3333, 0.3333, 0.54], ["C", 0.5, 0.6667, 0.54], ["C", 0.5, 0.1667, 0.54], ["C", 0.6667, 0.5, 0.54], ["C", 0.8333, 0.8333, 0.54], ["C", 0.6667, 1.0, 0.54], ["C", 0.8333, 0.3333, 0.54], ["C", 0.0, 0.6667, 0.54], ["C", 0.0, 0.1667, 0.54], ["Si", 0.1667, 0.5, 0.4978], ["Si", 0.3333, 0.8333, 0.4978], ["Si", 0.1667, 1.0, 0.4978], ["Si", 0.3333, 0.3333, 0.4978], ["Si", 0.5, 0.6667, 0.4978], ["Si", 0.5, 0.1667, 0.4978], ["Si", 0.6667, 0.5, 0.4978], ["Si", 0.8333, 0.8333, 0.4978], ["Si", 0.6667, 1.0, 0.4978], ["Si", 0.8333, 0.3333, 0.4978], ["Si", 0.0, 0.6667, 0.4978], ["Si", 0.0, 0.1667, 0.4978], ["C", 0.1667, 0.6667, 0.4838], ["C", 0.3333, 0.0, 0.4838], ["C", 0.1667, 0.1667, 0.4838], ["C", 0.3333, 0.5, 0.4838], ["C", 0.5, 0.8333, 0.4838], ["C", 0.5, 0.3333, 0.4838], ["C", 0.6667, 0.6667, 0.4838], ["C", 0.8333, 0.0, 0.4838], ["C", 0.6667, 0.1667, 0.4838], ["C", 0.8333, 0.5, 0.4838], ["C", 0.0, 0.8333, 0.4838], ["C", 0.0, 0.3333, 0.4838], ["Si", 0.1667, 0.6667, 0.4418], ["Si", 0.3333, 0.0, 0.4418], ["Si", 0.1667, 0.1667, 0.4418], ["Si", 0.3333, 0.5, 0.4418], ["Si", 0.5, 0.8333, 0.4418], ["Si", 0.5, 0.3333, 0.4418], ["Si", 0.6667, 0.6667, 0.4418], ["Si", 0.8333, 0.0, 0.4418], ["Si", 0.6667, 0.1667, 0.4418], ["Si", 0.8333, 0.5, 0.4418], ["Si", 0.0, 0.8333, 0.4418], ["Si", 0.0, 0.3333, 0.4418], ["C", 1.0, 0.5, 0.4279], ["C", 0.1667, 0.8333, 0.4279], ["C", 0.0, 0.0, 0.4279], ["C", 0.1667, 0.3333, 0.4279], ["C", 0.3333, 0.6667, 0.4279], ["C", 0.3333, 0.1667, 0.4279], ["C", 0.5, 0.5, 0.4279], ["C", 0.6667, 0.8333, 0.4279], ["C", 0.5, 1.0, 0.4279], ["C", 0.6667, 0.3333, 0.4279], ["C", 0.8333, 0.6667, 0.4279], ["C", 0.8333, 0.1667, 0.4279], ["Si", 1.0, 0.5, 0.3858], ["Si", 0.1667, 0.8333, 0.3858], ["Si", 0.0, 0.0, 0.3858], ["Si", 0.1667, 0.3333, 0.3858], ["Si", 0.3333, 0.6667, 0.3858], ["Si", 0.3333, 0.1667, 0.3858], ["Si", 0.5, 0.5, 0.3858], ["Si", 0.6667, 0.8333, 0.3858], ["Si", 0.5, 1.0, 0.3858], ["Si", 0.6667, 0.3333, 0.3858], ["Si", 0.8333, 0.6667, 0.3858], ["Si", 0.8333, 0.1667, 0.3858], ["C", 0.1667, 0.6667, 0.3717], ["C", 0.3333, 0.0, 0.3717], ["C", 0.1667, 0.1667, 0.3717], ["C", 0.3333, 0.5, 0.3717], ["C", 0.5, 0.8333, 0.3717], ["C", 0.5, 0.3333, 0.3717], ["C", 0.6667, 0.6667, 0.3717], ["C", 0.8333, 0.0, 0.3717], ["C", 0.6667, 0.1667, 0.3717], ["C", 0.8333, 0.5, 0.3717], ["C", 0.0, 0.8333, 0.3717], ["C", 0.0, 0.3333, 0.3717], ["H", 0.1667, 0.6667, 0.3479], ["H", 0.3333, 0.0, 0.3479], ["H", 0.1667, 0.1667, 0.3479], ["H", 0.3333, 0.5, 0.3479], ["H", 0.5, 0.8333, 0.3479], ["H", 0.5, 0.3333, 0.3479], ["H", 0.6667, 0.6667, 0.3479], ["H", 0.8333, 0.0, 0.3479], ["H", 0.6667, 0.1667, 0.3479], ["H", 0.8333, 0.5, 0.3479], ["H", 0.0, 0.8333, 0.3479], ["H", 0.0, 0.3333, 0.3479], ["Si", 0.998, 0.497, 0.0014], ["Si", 0.1646, 0.828, 0.0004], ["Si", 0.0013, 0.9946, 0.9983], ["Si", 0.1684, 0.3364, 0.001], ["Si", 0.3325, 0.6659, 0.0014], ["Si", 0.3349, 0.1678, 0.0002], ["Si", 0.4981, 0.4981, 0.0007], ["Si", 0.6641, 0.8283, 0.0001], ["Si", 0.5054, 0.9994, 0.0001], ["Si", 0.6655, 0.3336, 0.9981], ["Si", 0.83, 0.6643, 0.9995], ["Si", 0.8386, 0.1678, 0.9999], ["C", 0.1657, 0.6642, 0.0147], ["C", 0.3345, 0.9987, 0.0129], ["C", 0.166, 0.1648, 0.013], ["C", 0.3347, 0.5011, 0.0149], ["C", 0.5003, 0.8324, 0.0144], ["C", 0.5005, 0.3328, 0.0138], ["C", 0.6647, 0.6641, 0.0143], ["C", 0.8341, 0.9968, 0.0126], ["C", 0.6696, 0.1683, 0.0129], ["C", 0.8308, 0.4979, 0.0136], ["C", 0.9993, 0.8304, 0.0136], ["C", 0.0005, 0.3325, 0.015], ["Si", 0.1664, 0.6661, 0.0564], ["Si", 0.3336, 0.9997, 0.0557], ["Si", 0.1661, 0.1658, 0.0556], ["Si", 0.3337, 0.5004, 0.0564], ["Si", 0.5001, 0.8331, 0.0562], ["Si", 0.5004, 0.3334, 0.0559], ["Si", 0.6661, 0.6661, 0.056], ["Si", 0.8336, 0.9992, 0.0554], ["Si", 0.6675, 0.1675, 0.0555], ["Si", 0.8322, 0.4992, 0.0557], ["Si", 0.9996, 0.8328, 0.0557], ["Si", 0.9998, 0.333, 0.0564], ["C", 0.1667, 0.5, 0.0699], ["C", 0.3333, 0.8333, 0.0699], ["C", 0.1667, 1.0, 0.0699], ["C", 0.3333, 0.3333, 0.0699], ["C", 0.5, 0.6667, 0.0699], ["C", 0.5, 0.1667, 0.0699], ["C", 0.6667, 0.5, 0.0699], ["C", 0.8333, 0.8333, 0.0699], ["C", 0.6667, 1.0, 0.0699], ["C", 0.8333, 0.3333, 0.0699], ["C", 0.0, 0.6667, 0.0699], ["C", 0.0, 0.1667, 0.0699], ["Si", 0.1667, 0.5, 0.1121], ["Si", 0.3333, 0.8333, 0.1121], ["Si", 0.1667, 1.0, 0.1121], ["Si", 0.3333, 0.3333, 0.1121], ["Si", 0.5, 0.6667, 0.1121], ["Si", 0.5, 0.1667, 0.1121], ["Si", 0.6667, 0.5, 0.1121], ["Si", 0.8333, 0.8333, 0.1121], ["Si", 0.6667, 1.0, 0.1121], ["Si", 0.8333, 0.3333, 0.1121], ["Si", 0.0, 0.6667, 0.1121], ["Si", 0.0, 0.1667, 0.1121], ["C", 0.1667, 0.6667, 0.1261], ["C", 0.3333, 0.0, 0.1261], ["C", 0.1667, 0.1667, 0.1261], ["C", 0.3333, 0.5, 0.1261], ["C", 0.5, 0.8333, 0.1261], ["C", 0.5, 0.3333, 0.1261], ["C", 0.6667, 0.6667, 0.1261], ["C", 0.8333, 0.0, 0.1261], ["C", 0.6667, 0.1667, 0.1261], ["C", 0.8333, 0.5, 0.1261], ["C", 0.0, 0.8333, 0.1261], ["C", 0.0, 0.3333, 0.1261], ["Si", 0.1667, 0.6667, 0.1681], ["Si", 0.3333, 0.0, 0.1681], ["Si", 0.1667, 0.1667, 0.1681], ["Si", 0.3333, 0.5, 0.1681], ["Si", 0.5, 0.8333, 0.1681], ["Si", 0.5, 0.3333, 0.1681], ["Si", 0.6667, 0.6667, 0.1681], ["Si", 0.8333, 0.0, 0.1681], ["Si", 0.6667, 0.1667, 0.1681], ["Si", 0.8333, 0.5, 0.1681], ["Si", 0.0, 0.8333, 0.1681], ["Si", 0.0, 0.3333, 0.1681], ["C", 1.0, 0.5, 0.182], ["C", 0.1667, 0.8333, 0.182], ["C", 0.0, 0.0, 0.182], ["C", 0.1667, 0.3333, 0.182], ["C", 0.3333, 0.6667, 0.182], ["C", 0.3333, 0.1667, 0.182], ["C", 0.5, 0.5, 0.182], ["C", 0.6667, 0.8333, 0.182], ["C", 0.5, 1.0, 0.182], ["C", 0.6667, 0.3333, 0.182], ["C", 0.8333, 0.6667, 0.182], ["C", 0.8333, 0.1667, 0.182], ["Si", 1.0, 0.5, 0.2241], ["Si", 0.1667, 0.8333, 0.2241], ["Si", 0.0, 0.0, 0.2241], ["Si", 0.1667, 0.3333, 0.2241], ["Si", 0.3333, 0.6667, 0.2241], ["Si", 0.3333, 0.1667, 0.2241], ["Si", 0.5, 0.5, 0.2241], ["Si", 0.6667, 0.8333, 0.2241], ["Si", 0.5, 1.0, 0.2241], ["Si", 0.6667, 0.3333, 0.2241], ["Si", 0.8333, 0.6667, 0.2241], ["Si", 0.8333, 0.1667, 0.2241], ["C", 0.1667, 0.6667, 0.2382], ["C", 0.3333, 0.0, 0.2382], ["C", 0.1667, 0.1667, 0.2382], ["C", 0.3333, 0.5, 0.2382], ["C", 0.5, 0.8333, 0.2382], ["C", 0.5, 0.3333, 0.2382], ["C", 0.6667, 0.6667, 0.2382], ["C", 0.8333, 0.0, 0.2382], ["C", 0.6667, 0.1667, 0.2382], ["C", 0.8333, 0.5, 0.2382], ["C", 0.0, 0.8333, 0.2382], ["C", 0.0, 0.3333, 0.2382], ["H", 0.1667, 0.6667, 0.262], ["H", 0.3333, 0.0, 0.262], ["H", 0.1667, 0.1667, 0.262], ["H", 0.3333, 0.5, 0.262], ["H", 0.5, 0.8333, 0.262], ["H", 0.5, 0.3333, 0.262], ["H", 0.6667, 0.6667, 0.262], ["H", 0.8333, 0.0, 0.262], ["H", 0.6667, 0.1667, 0.262], ["H", 0.8333, 0.5, 0.262], ["H", 0.0, 0.8333, 0.262], ["H", 0.0, 0.3333, 0.262], ["O", 0.1633, 0.3421, 0.646], ["O", 0.6589, 0.3391, 0.6471], ["O", 0.1003, 0.8014, 0.7715], ["In", 0.0758, 0.1957, 0.9367], ["O", 0.3018, 0.6617, 0.7742], ["In", 0.2657, 0.2117, 0.8694], ["O", 0.3133, 0.1876, 0.7006], ["O", 0.0293, 0.4063, 0.9108], ["Hf", 0.1541, 0.6272, 0.9339], ["O", 0.8954, 0.358, 0.7489], ["O", 0.1293, 0.3326, 0.7632], ["O", 0.8161, 0.7449, 0.888], ["Hf", 0.1677, 0.9919, 0.7945], ["O", 0.8545, 0.1741, 0.9635], ["Hf", 0.0332, 0.3529, 0.6767], ["O", 0.9997, 0.4987, 0.9652], ["Hf", 0.6019, 0.2064, 0.8729], ["O", 0.4717, 0.33, 0.7468], ["In", 0.564, 0.8337, 0.864], ["O", 0.7497, 0.0318, 0.7052], ["In", 0.1694, 0.0101, 0.673], ["O", 0.4315, 0.1499, 0.9056], ["O", 0.9789, 0.6306, 0.917], ["O", 0.3317, 0.6674, 0.6472], ["O", 0.1725, 0.8381, 0.6478], ["O", 0.33, 0.6662, 0.9644], ["O", 0.716, 0.1738, 0.9081], ["In", 0.8288, 0.9278, 0.6772], ["O", 0.172, 0.6855, 0.8594], ["O", 0.4978, 0.5101, 0.6454], ["O", 0.5839, 0.8289, 0.9089], ["O", 0.0006, 0.6542, 0.6993], ["O", 0.8155, 0.6615, 0.9638], ["O", 0.1723, 0.0857, 0.7542], ["In", 0.4946, 0.2879, 0.8033], ["Hf", 0.4483, 0.6244, 0.8028], ["In", 0.705, 0.0096, 0.9362], ["O", 0.666, 0.4007, 0.9007], ["O", 0.49, 0.4942, 0.9637], ["O", 0.7801, 0.5549, 0.8356], ["Hf", 0.8452, 0.5215, 0.6729], ["O", 0.8406, 0.3374, 0.6906], ["In", 0.9321, 0.7912, 0.93], ["O", 0.6699, 0.4591, 0.7007], ["O", 0.2668, 0.8262, 0.9128], ["O", 0.0069, 0.5525, 0.7966], ["In", 0.1746, 0.5, 0.8724], ["In", 0.9042, 0.1709, 0.7429], ["O", 0.349, 0.1749, 0.9632], ["Hf", 0.2624, 0.8903, 0.8711], ["In", 0.0132, 0.8046, 0.7308], ["In", 0.5987, 0.5619, 0.7344], ["O", 0.0496, 0.2265, 0.707], ["O", 0.4113, 0.4815, 0.7029], ["Hf", 0.3697, 0.0973, 0.7361], ["Hf", 0.4846, 0.344, 0.9302], ["O", 0.5171, 0.9989, 0.9632], ["O", 0.2447, 0.9093, 0.8261], ["In", 0.2269, 0.7373, 0.6842], ["In", 0.2118, 0.7111, 0.8109], ["O", 0.51, 0.8347, 0.8184], ["In", 0.6963, 0.0409, 0.81], ["In", 0.9263, 0.9072, 0.8566], ["O", 0.5651, 0.1489, 0.7187], ["In", 0.8355, 0.373, 0.8169], ["In", 0.8966, 0.1952, 0.8788], ["In", 0.1431, 0.3093, 0.8103], ["O", 0.7018, 0.4018, 0.7844], ["O", 0.6186, 0.1811, 0.8255], ["O", 1.0, 0.0037, 0.6455], ["O", 0.1666, 0.8186, 0.9637], ["O", 0.1562, 0.5249, 0.7039], ["O", 0.8135, 0.6453, 0.7499], ["O", 0.3341, 0.1712, 0.6448], ["O", 0.5262, 0.5296, 0.9074], ["O", 0.6529, 0.8201, 0.6467], ["Hf", 0.4832, 0.6592, 0.6754], ["O", 0.9091, 0.055, 0.9096], ["O", 0.1803, 0.3551, 0.9655], ["O", 0.0114, 0.9893, 0.9609], ["O", 0.559, 0.6429, 0.846], ["O", 0.1306, 0.9807, 0.8778], ["O", 0.5042, 0.0074, 0.6479], ["O", 0.2763, 0.2765, 0.9134], ["O", 0.9919, 0.9356, 0.7019], ["O", 0.2454, 0.9144, 0.7109], ["O", 0.3891, 0.0843, 0.7805], ["O", 0.7248, 0.0134, 0.7655], ["In", 0.6635, 0.1337, 0.6774], ["O", 0.4803, 0.9823, 0.869], ["In", 0.4766, 0.3422, 0.6734], ["In", 0.252, 0.301, 0.731], ["O", 0.6559, 0.3386, 0.9609], ["O", 0.9528, 0.8676, 0.8127], ["O", 0.4031, 0.4214, 0.8001], ["O", 0.9978, 0.4991, 0.646], ["O", 0.2495, 0.5303, 0.8267], ["In", 0.3472, 0.9989, 0.9413], ["Hf", 0.4795, 0.6509, 0.9346], ["Hf", 0.6591, 0.5523, 0.8692], ["O", 0.2005, 0.1539, 0.8231], ["O", 0.6622, 0.7416, 0.7031], ["O", 0.5657, 0.6908, 0.7646], ["O", 0.9129, 0.2256, 0.808], ["O", 0.8278, 0.3308, 0.8624], ["O", 0.3054, 0.5983, 0.909], ["In", 0.1094, 0.5209, 0.752], ["O", 0.4904, 0.3151, 0.8539], ["O", 0.8302, 0.6621, 0.6457], ["In", 0.8713, 0.6535, 0.7942], ["O", 0.783, 0.9936, 0.8515], ["In", 0.5929, 0.8597, 0.7345], ["In", 0.8334, 0.3985, 0.9285], ["In", 0.7087, 0.355, 0.7386], ["O", 0.1112, 0.2851, 0.8609], ["O", 0.4332, 0.7849, 0.7016], ["O", 0.6478, 0.8166, 0.9634], ["O", 0.8468, 0.1709, 0.6475]]}, "definitions": "The barrier for holes is the channel's valence edge less the insulator's, and that for electrons is the insulator's conduction edge less the channel's. By our own rule, the glass's valence edge passes over one filled level for every 20 anions, which in oxides usually puts it 0.2 to 0.7 eV under the highest, and with nitrogen can put it further. Its conduction edge passes over up to as many empty levels that are spread over fewer than ten atoms.", "run_times": ["r²SCAN and HSE06 on the channel's crystal (8 atoms): 8 s on 16 vCPUs (Intel Xeon).", "melt, quench and vibrations of the glass with PET-MAD, 6 runs (106 atoms): 1,119 to 2,034 s each on 4 vCPUs (AMD EPYC, Intel Xeon).", "r²SCAN relaxation of the glass in the DFT code, 6 runs (106 atoms): 276 to 663 s each on 16 vCPUs (AMD EPYC, Intel Xeon).", "levels of the glass in the DFT code, once with HSE06 and twice with dielectric-dependent PBE0, 6 runs (106 atoms): 383 to 657 s each on 16 vCPUs (AMD EPYC, Intel Xeon).", "melt and quench of the insulator on the channel with PET-MAD, 10 runs (286 atoms): 1,077 to 3,033 s each on 16 vCPUs (AMD EPYC).", "r²SCAN relaxation of the stack in the DFT code, 10 runs (382 atoms): 238 to 387 s each on 16 vCPUs (AMD EPYC, Intel Xeon)."]}